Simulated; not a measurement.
{"property": "adsorption energy", "adsorbate": "CF4", "adsorbate_name": "carbon tetrafluoride", "adsorbate_formula": "CF4", "surface": "bare Rh(111)", "series": ["Adsorption of the fluoromethanes on bare Rh(111), changing the number of F", "Adsorption of the fluorocarbons on bare Rh(111), changing the carbon frame", "Adsorption of CFx on bare Rh(111), changing the number of F", "Adsorption of compounds of C on bare Rh(111), changing the ligands", "Adsorption of the compounds MF4 on bare Rh(111), changing the central atom M", "Adsorption of CF4 on the close-packed faces of bare metals, changing the metal"], "definition": "The energy of the slab with one adsorbate, less those of the relaxed clean slab and the free adsorbate, so that a negative one means binding. It has no zero-point, thermal or spin–orbit term.", "method": "Plane-wave PAW DFT, with a dipole correction and Gaussian smearing of 0.2 eV, extrapolated to none. r²SCAN+rVV10 relaxed the slabs at a cutoff of 570 eV with a shifted 2×2 mesh, and their energies are single points with a Γ-centred 3×3 mesh. rev-vdW-DF2 and vdW-DF2 each relaxed the lowest structure and its references again, with no search of its own (so a looser form may be lower in it) and with the slab scaled to its own lattice, at 510 eV (570 for vdW-DF2). The free adsorbate is in a box, at Γ with 0.01 eV of smearing. The DFT code's cutoffs are the middle of a smooth edge, and its single points have its search for lower electronic states. The slab's runs have no spin, though r²SCAN+rVV10 would lower the clean one's free energy at this smearing by 0.10 eV by making it magnetic, which is probably an artefact.", "slab": "The slab was cut from the bulk crystal, with 4 atomic layers. The lowest 2 are held at the bulk's places. Its cell has 64 Rh, and one adsorbate on one side, which is 1.01 per nm².", "search": "The learned potential PET-MAD with D3 and another learned potential proposed poses from 208 starts and 48 further moves. DFT took a few steps in 10 trials, and went on to relax 3. The search was for the whole molecule, and didn't look for its reactions, whose products may lie much lower. Starts were put in contact, so a barrier may lie between the gas and a structure here.", "known_errors": "Against 16 measured energies of NH₃ and small organic molecules on Cu, Ag, Au and Pt, r²SCAN+rVV10 failed our check. It missed them by 0.22 eV on average (31% of their mean), always binding too strongly, and changes between like cases by 0.22 eV (42%). The other methods' errors in the energies were 11% in rev-vdW-DF2, 34% in vdW-DF2 and 55% in RPBE (4 cases). None of those adsorbates had F. Against the RPA on its own structures, on Cu, Ru, Mo and TiN, r²SCAN+rVV10 bound molecules more strongly by 0.42 eV on average (44%, in 38 cases), and atoms and radicals by 0.45 eV (12%, in 17). rev-vdW-DF2 did so by 21% and 13%. In 70 random cases, two searches that were at least as thorough as this one differed by over 0.05 eV in five (by up to 1.2 eV, or about 50%), and in a sixth only one of them found a minimum with the molecule whole. So a lower structure is missed in a few per cent or more. In 25 cases, 1.3 to 2 times the area moved the energy by 0.02 eV on average (1%), and 0.19 at most. On ten metallic faces two more held layers moved CO's and O's energies by 0.06 eV on average (2%), and by 0.13 at most.", "adsorption_energy_eV": {"r²SCAN+rVV10": -0.27, "rev-vdW-DF2": -0.16, "vdW-DF2": -0.18}, "agreement": "The 3 functionals agree on the sign. They span 0.11 eV, or 41% of r²SCAN+rVV10's value.", "in_r²SCAN+rVV10": {"geometry": {"about": "A bond here is a distance within 0.4 Å of the sum of two covalent radii, or 0.3 Å with H.", "binding": "No atom of it is within bonding distance of the surface, and it has no ordinary hydrogen bond.", "pair_that_comes_nearest_to_a_bond_ang": {"adsorbate F to surface Rh": 3.17}, "height_of_its_lowest_F_over_the_outermost_Rh_ang": 3.15, "its_most_changed_bonds_free_and_adsorbed_ang": {"C–F": [[1.324, 1.321], [1.324, 1.326], [1.324, 1.326], [1.324, 1.326]]}, "largest_move_in_the_slab_but_for_H_ang": {"Rh": 0.01}, "shortest_distance_to_its_periodic_images_ang": 8.55}, "parts_of_the_energy_eV": {"straining_the_slab": 0.0, "straining_the_adsorbate": 0.0, "joining_the_two_in_those_shapes": -0.27}, "rVV10's_term_within_the_whole_eV": -0.2, "bader_charges_e": {"net_on_the_adsorbate's_atoms": -0.04}, "dipole_of_the_free_adsorbate_debye": 0.0, "work_function_clean_and_covered_eV": [5.23, 5.06], "d_band_centre_of_the_clean_site_from_the_fermi_level_eV": {"Rh": -1.91}, "vibrations": {"about": "Harmonic and unscaled. The slab is fixed. Modes against the surface are rough, and those under 100 cm⁻¹ aren't listed.", "free_per_cm": [1242, 1238, 1238, 901, 623, 623, 623, 429, 429], "adsorbed_per_cm": [1244, 1211, 1210, 897, 620, 620, 619, 428, 428], "change_of_zero_point_energy_on_adsorption_eV": 0.01}, "structure": {"about": "In Å, from the slab's nearest atom, with z along the outward normal.", "cell_ang": [[10.714, 0.0, 0.0], [-5.357, 9.279, 0.0], [0.0, 0.0, 23.0]], "adsorbate": ["C 1.32 0.77 3.60", "F 1.32 0.77 4.92", "F 2.40 0.14 3.16", "F 0.23 0.16 3.15", "F 1.33 2.02 3.16"], "nearest_atoms_of_the_slab": ["Rh 0.00 0.00 0.00", "Rh 1.34 2.32 0.00", "Rh 2.68 0.00 0.00", "Rh -1.34 2.32 0.00", "Rh 1.34 -2.32 0.00", "Rh 4.02 2.32 0.00", "Rh -2.68 0.00 0.00", "Rh -1.34 -2.32 0.00", "Rh 0.00 4.64 0.00", "Rh 4.02 -2.32 0.00"]}}, "as_the_other_functionals_relaxed_it": {"rev-vdW-DF2": {"lattice_longer_by_percent": 0.6, "distance_from_its_F_to_Rh_ang": 3.42}, "vdW-DF2": {"lattice_longer_by_percent": 4.3, "distance_from_its_F_to_Rh_ang": 3.47}}, "orbital_levels_from_the_vacuum_eV": {"about": "An empty level within 1.2 eV of the vacuum is left out.", "r²SCAN+rVV10": {"free_adsorbate": {"highest_filled": -10.92}}}, "runs_below": "They are those on the slab with its adsorbate, and any that ran out of memory. The references' had like inputs, and are left out with their warnings. The first steps were stopped after six on purpose, which the DFT code can call a failure.", "run_times": ["relaxations with a learned potential, and not DFT (69 atoms): 11 s on one shared H100.", "search for poses with the learned potential PET-MAD-S 1.6.0 and D3 (69 atoms): 1,067 s on 16 vCPUs (AMD EPYC).", "r²SCAN+rVV10 first steps from several poses in the DFT code, 3 runs (69 atoms): 671 to 1,926 s each on 8 vCPUs (AMD EPYC, Intel Xeon).", "r²SCAN+rVV10 relaxation, 2 runs (69 atoms): 205 to 225 s each on 8 vCPUs (AMD EPYC).", "r²SCAN+rVV10 forces at displaced structures, for vibrations, in the DFT code (69 atoms): 1,417 s on 8 vCPUs (AMD EPYC).", "r²SCAN+rVV10 single point (69 atoms): 412 s on 8 vCPUs (AMD EPYC).", "rev-vdW-DF2 relaxation (69 atoms): 229 s on 8 vCPUs (AMD EPYC).", "rev-vdW-DF2 single point (69 atoms): 92 s on 8 vCPUs (AMD EPYC).", "vdW-DF2 relaxation (69 atoms): 159 s on 8 vCPUs (AMD EPYC).", "vdW-DF2 single point (69 atoms): 98 s on 8 vCPUs (AMD EPYC)."]}